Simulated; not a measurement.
{"formula": "NiGa(BO3)2", "space_group": "P-1", "property": "band gap and magnetic moments under pressure", "method": {"name": "r²SCAN+U (U = 2.4 eV on Ni), from cells of slightly less and more volume with the shape and atoms relaxed, at 0 K", "program": "dft", "known_error": "In our tests of r²SCAN on nine mostly stiff crystals without moments, the gap's dE/d ln V was on average 1.0 eV from the measured one and its dE/dP 7 meV per GPa, though a soft crystal's error per GPa can be many times that, and those tests say nothing of a magnet's slopes."}, "notes": ["The remaining notes are on the crystal's structure and ground state.", "In our tests on oxides, the gap in r²SCAN with a U missed measured ones by 0.5 eV on average, and was about as often too wide as too narrow.", "r²SCAN+U can choose the wrong magnetic order, or give one to a crystal that really has none.", "With a U, an order of the d orbitals can distort a crystal far more than it really does."], "structure": {"cell": {"a": 4.498, "b": 4.539, "c": 5.34, "alpha": 89.67, "beta": 65.57, "gamma": 61.73}, "sites": [["Ni", "1a", 0, 0, 0], ["Ga", "1g", 0, 0.5, 0.5], ["B", "2i", 0.4901, 0.7566, 0.2446], ["O", "2i", 0.1947, 0.0555, 0.2426], ["O", "2i", 0.2045, 0.2399, 0.7551], ["O", "2i", 0.4808, 0.4617, 0.2578]], "relaxed_in": "r²SCAN+U (U = 2.4 eV on Ni)", "starting_structure": "a calculated one from the Alexandria database"}, "values": {"gap_slope_with_pressure_meV_per_GPa": 27.1, "gap_slope_with_log_volume_eV": -4.68, "least_direct_gap_slope_with_log_volume_eV": -2.65, "log_moment_slope_with_log_volume": 2.24, "hydrostatic_bulk_modulus_GPa": 173}, "ground_state": {"method": "r²SCAN+U", "program": "dft", "energy_above_hull_meV_per_atom": 60, "band_gap_eV": 0.54, "magnetic_order": "antiferromagnetic"}, "notes_on_the_results": {"notes": ["With 2% less and more volume (steps of 0.02 in ln V), and the shape and atoms relaxed, in the same magnetic order, the pressure changes by +3.67 and −3.24 GPa, which is a bulk modulus of 173 GPa. Each 1% of volume changes a by 0.20%, b by 0.25% and c by 0.45%, and the angles too.", "The r²SCAN+U gap changes by +92 meV when squeezed and by −95 meV when stretched, so dE/d ln V is −4.68 eV and dE/dP is 27.1 meV per GPa.", "The least direct gap changes by +53 meV when squeezed and by −53 meV when stretched, so its dE/d ln V is −2.65 eV and its dE/dP is 15.3 meV per GPa.", "The integral of the spin density's size, which is 0.16 μB per atom, changes by −4.24% when squeezed and by +4.71% when stretched, so d ln m/d ln V is 2.24.", "The remaining notes are on the crystal's structure and ground state.", "The crystal's relaxation began in space group R-3 with 10 atoms in the primitive cell, and didn't keep that symmetry."]}, "run_times": {"this_property": ["r²SCAN+U relaxation in a fixed cell, 11 runs (20 atoms, 240 k-points, spin-polarised): from 36 s (2 steps) to 84 s (6 steps) on 16 vCPUs (AMD EPYC), summing to 11 min.", "r²SCAN+U single point with band energies, 3 runs (20 atoms, 240 k-points, spin-polarised): from 23 s (bands at 88 k-points) to 27 s (bands at 92 k-points) on 16 vCPUs (AMD EPYC), summing to 76 s.", "Together these used 3.3 vCPU-hours."]}}